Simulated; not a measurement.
{"formula": "FePt3", "space_group": "Pm-3m", "property": "dilute substitutional solute", "of": {"solute": "La"}, "method": {"name": "r²SCAN supercell, relaxed in a fixed cell and corrected for its strain", "program": "dft", "known_error": "In pure non-magnetic metals, plain r²SCAN missed 22 measured heats of solution by 0.13 eV on average and up to 0.5, 32 changes of volume by 0.6 Å³ and up to 3.8, with transition metals' the worst, and 18 bindings with a vacancy by 0.07 eV and up to 0.2, and all three heats at saturation were 0.3 to 0.7 eV too high; no compound was checked; no magnet was checked in this functional."}, "notes": ["One atom of La took the place of one of Fe or Pt in an antiferromagnetic supercell of 64 atoms that repeats every 11.0 Å, and the atoms were relaxed in the fixed cell. Each of three unlike sites was calculated.", "The values leave out spin–orbit coupling.", "The remaining notes are on the crystal's structure and ground state.", "A non-collinear magnetic order, of which none was calculated, may be lower.", "r²SCAN can give a metal moments that are too large, or that the real one lacks, and can choose the wrong order."], "caution": "The crystal's structure or ground state is in some doubt; see the notes after the results.", "values": {"replaces": "Fe", "heat_of_solution_from_its_element_eV": -1.71, "chemical_potential_of_the_replaced_atom_for_that_heat_from_its_element_eV": -0.96, "heat_of_solution_at_saturation_eV": 2.52, "change_of_volume_Å3_per_solute_atom": 17.0}, "structure": {"cell": {"a": 3.884}, "sites": [["Fe", "1a", 0, 0, 0], ["Pt", "3c", 0, 0.5, 0.5]], "relaxed_in": "r²SCAN", "starting_structure": "a measured one from the Crystallography Open Database"}, "ground_state": {"method": "r²SCAN", "program": "dft", "energy_above_hull_meV_per_atom": 0, "magnetic_order": "antiferromagnetic"}, "notes_on_the_results": {"notes": ["Its heat of solution on Fe is −1.71 eV, counted from double hcp La (space group P6_3/mmc), so dissolving it gives off heat. That is for the growth of the host that favours the solute most, with a chemical potential, counted from the element at 0 K, of −0.96 eV for Fe, in equilibrium with solid FePt₅ from OQMD. The heat would be 0.60 eV on Pt and 0.79 eV on Pt, in the growth that favours each. So those differences needn't be site preferences. The La prefers the site of Fe to that of Pt by 2.50 eV where the host is grown poorest in Fe, and the site of Fe to that of Pt by 1.73 eV where it is poorest in Pt. At saturation the heat on Fe is 2.52 eV, with chemical potentials, counted from the elements at 0 K, of −3.70 eV for La and −0.43 eV for Fe, in equilibrium with solid FePt from the Materials Project and solid LaPt₅ from the Materials Project. The higher the heat at saturation, the less dissolves.", "With the La on Fe, relaxing moves the nearest atoms: 12 Pt by 0.11 Å outwards. The La stays on the site, and as nearest neighbours has 12 Pt at 2.86 Å. By the cell's stress and the host's bulk modulus, each atom of La would swell the crystal by 17.0 Å³, or 116% of a mean atom's volume. For the fixed cell's strain, 0.16 eV has been taken off its energy there. For a large misfit, larger cells changed the heats by up to 0.2 eV in our three tests, and may change them by more. The La itself has next to no moment. The cell has a net moment of 5.18 μB.", "On Pt the La would change the volume by +15.3 Å³, and has 8 Pt at 2.80 Å and 4 Fe at 2.95 Å. On Pt it would change the volume by +15.6 Å³, and has 8 Pt at 2.79 Å and 4 Fe at 2.95 Å.", "No site between the atoms was calculated. Each cell was relaxed again after the La had been pushed 0.3 Å off its place, so that no symmetry could hold it. That gained no more than 0.02 eV. A lower form may still have been missed. Zero-point motion and the entropy of vibrations are left out.", "The remaining notes are on the crystal's structure and ground state.", "Learned potentials relaxed some other structures of this formula and put them higher, and DFT didn't calculate them, so one may still be lower.", "In its magnetic order, a distortion strains the crystal by up to 0.8%, which is averaged out in the structure that is given."]}, "run_times": {"this_property": ["Choice of a supercell: 3 s on 16 vCPUs (AMD EPYC).", "r²SCAN single point (8 atoms, 1,152 k-points, spin-polarised): 12 s on 16 vCPUs (AMD EPYC).", "r²SCAN single point, 5 runs (spin-polarised): from 12 s (8 atoms, 1,152 k-points) to 4.7 min (64 atoms, 144 k-points) on 16 vCPUs (AMD EPYC), summing to 9.5 min.", "r²SCAN relaxation in a fixed cell, 9 runs (64 atoms, 16 k-points, spin-polarised): from 47 s to 3.1 min (both of those: 5 steps) on 16 vCPUs (AMD EPYC), summing to 16 min.", "Together these used 6.8 vCPU-hours.", "Its runs, timed or not, include those on the perfect crystal, but not any shared ones behind its elements' energies and its competing phases."]}}